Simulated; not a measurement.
{"formula": "MgScInTe3", "space_group": "Cmcm", "property": "lattice thermal conductivity", "of": {"temperature_K": 300}, "method": {"name": "harmonic phonons by finite displacements in r²SCAN+rVV10", "program": "Our DFT code for the forces and phonopy 4.13 for the interpolation, with our own scripts for the force constants and sums", "known_error": "In our tests of r²SCAN, 11 of 136 crystals with a measured structure had an imaginary mode, and in 7 crystals whose lowest mode was at 20i to 73i cm⁻¹, VASP's lay within 9 cm⁻¹ of it."}, "notes": ["Wavevectors q are in the reciprocal axes of the conventional cell.", "The values leave out spin–orbit coupling.", "The remaining notes are on the crystal's structure and ground state.", "Without spin–orbit coupling, a narrow gap in r²SCAN+rVV10 of a compound of Sb, Te, Hg or Tl can be too wide as well as too narrow."], "structure": {"cell": {"a": 4.305, "b": 14.837, "c": 11.296}, "sites": [["Mg", "4c", 0, 0.4584, 0.25], ["Sc", "4a", 0, 0, 0], ["In", "4c", 0, 0.7505, 0.25], ["Te", "4c", 0, 0.0749, 0.25], ["Te", "8f", 0, 0.3652, 0.043]], "relaxed_in": "r²SCAN+rVV10", "starting_structure": "a calculated one from the Open Quantum Materials Database"}, "values": {"conductivity_W_per_m_K": null}, "ground_state": {"method": "r²SCAN+rVV10", "program": "our DFT code", "energy_above_hull_meV_per_atom": 79, "magnetic_order": "none"}, "notes_on_the_results": {"notes": ["No conductivity was calculated, since the Boltzmann equation needs every phonon to be real.", "There are imaginary modes at 4 of the 6 wavevectors that were calculated. The lowest calculated mode is 15i cm⁻¹ at q = (1/2, 1/2, 0). It has 100% of its kinetic energy on In, and moves the atoms mostly along c. In moves furthest. So the crystal would probably distort at 0 K, unless zero-point motion prevents it. Heat can make such a structure stable, which harmonic phonons can't show."]}, "run_times": {"this_property": ["Our DFT code, r²SCAN+rVV10 single point (12 atoms, 96 k-points): 44 s on 4 vCPUs (Intel Xeon).", "Our DFT code, r²SCAN+rVV10 single point, 54 runs: from 8 s (12 atoms, 96 k-points) to 2.0 min (24 atoms, 48 k-points) on 16 vCPUs, summing to 37 min.", "Our DFT code, r²SCAN DFPT permittivity and Born charges with their ground state (12 atoms, 80 k-points, 240-point k-mesh for the density and further k-points of its own for the field's response): 47 s on 16 vCPUs (AMD EPYC).", "phonopy, phonon spectrum and thermal properties from given force constants (12 atoms): 6 s on 4 vCPUs (Intel Xeon).", "phonopy, phonon density of states from given force constants (12 atoms): 3 s on 4 vCPUs (Intel Xeon).", "Together these used 10 vCPU-hours."]}}